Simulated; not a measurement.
{"formula": "CdP2", "space_group": "P2_1/c", "property": "band gap", "method": {"name": "HSE06, without phonons or spin–orbit coupling, but for the values that name the coupling", "program": "dft", "known_error": "In our tests on 150 semiconductors to which it gave 1 to 4 eV, HSE06 missed the measured gap by 0.3 eV on average, and was up to about 1 eV too narrow in ionic ones."}, "values": {"band_gap_eV": 1.18, "gap_type": "direct", "valence_top_at": "Γ", "conduction_bottom_at": "Γ", "least_direct_gap_eV": 1.18, "band_gap_with_spin_orbit_eV": 1.18}, "measured": ["Measured on CdP2 (P43212): band gap 2.02 eV (single crystal, 293 K).", "Measured on CdP2 (phase not stated): band gap 2.02 eV."], "structure": {"cell": {"a": 9.502, "b": 7.631, "c": 7.954, "beta": 102.09}, "sites": [["Cd", "4e", 0.0749, 0.244, 0.3922], ["Cd", "4e", 0.3971, 0.5945, 0.2268], ["P", "4e", 0.0956, 0.7427, 0.8998], ["P", "4e", 0.2342, 0.5245, 0.4498], ["P", "4e", 0.244, 0.5213, 0.9183], ["P", "4e", 0.3635, 0.5672, 0.712]], "relaxed_in": "r²SCAN", "starting_structure": "a guess, made by putting other elements into another crystal's structure, and relaxing or resizing it with learned potentials"}, "ground_state": {"method": "r²SCAN", "program": "dft", "energy_above_hull_meV_per_atom": 10, "band_gap_eV": 0.73, "magnetic_order": "none"}, "notes_on_the_results": {"notes": ["Spin–orbit coupling doesn't change the gap in r²SCAN on this structure, and so is taken not to change HSE06's.", "The remaining notes are on the crystal's structure and ground state.", "The crystal lies 10 meV per atom above another structure of this formula, one from the Materials Project in space group P4_12_12."]}, "run_times": {"this_property": ["HSE06 single point with band energies (24 atoms, 30 k-points, bands at 2 k-points): 32 s on 32 vCPUs (AMD EPYC).", "r²SCAN+SOC single point with band energies (24 atoms, 30 k-points, with a search for the band edges over many further k-points): 35 s on 16 vCPUs (AMD EPYC).", "Together these used 26 vCPU-minutes.", "Of these, the runs added for a study of the band edges with spin–orbit coupling (methods run: r²SCAN+SOC) used 9.3 vCPU-minutes.", "A calculation may also rest on runs that weren't added for it."]}}